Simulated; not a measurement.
{"formula": "VPd6Sn", "space_group": "P4/mmm", "property": "relaxed structure and formation energy", "method": {"name": "r²SCAN", "program": "dft", "known_error": "On magnetic metals in our tests, it missed measured formation enthalpies by 0.08 eV per atom and volumes by 2% on average. Its competing phases and elements may have used any of our builds. Put on one zero, their energies agreed within 0.13 meV per atom in nine of ten, but about one magnetic run in fifty ended in another state."}, "notes": ["A learned potential took the relaxation's first steps, and DFT finished it. No distortion of lower symmetry was looked for, except any that an order of spins or orbitals brings, so the crystal may be unstable against one.", "The values with spin–orbit coupling rest on a further run, with no atom moved and the spins started along c. All the others leave it out.", "The hull is built from a list of measured and predicted phases of these elements, in the same method. Most of those were relaxed by a learned potential and then loosely by DFT, which in a few left the potential's cell as it was.", "In our tests the cohesive energies of 22 transition metals missed by 0.4 eV per atom on average, and a compound carries its elements' errors in proportion.", "The states at the Fermi level are averaged over about 0.1 eV.", "A label such as Pd1 counts that element's sites, in the structure's order.", "The formation energy is relative to bcc V, fcc Pd (ferromagnetic in r²SCAN, unlike the real metal; the moments lower that metal by about 10 meV per Pd atom) and grey Sn.", "Our list of phases has no other structure of this formula, so none was compared.", "r²SCAN puts grey tin, the reference for Sn, about 0.1 eV per atom too far below white tin, the metal (against the real difference in Mehl et al., arXiv:2010.07168). So a metal's formation energy can be about 0.1 eV too high for each Sn atom, as our fit to measured intermetallics also finds, with a wide scatter. That changes its energy above the hull only where elemental Sn is a competing phase.", "r²SCAN can give a metal moments that are too large, or that the real one lacks, and can choose the wrong order."], "structure": {"cell": {"a": 3.943, "c": 7.871}, "sites": [["V", "1a", 0, 0, 0], ["Pd", "1c", 0.5, 0.5, 0], ["Pd", "1d", 0.5, 0.5, 0.5], ["Pd", "4i", 0, 0.5, 0.2408], ["Sn", "1b", 0, 0, 0.5]], "relaxed_in": "r²SCAN", "before_relaxation": {"source": "a calculated one from the Alexandria database", "space_group": "P4/mmm", "cell": {"a": 3.971, "c": 7.924}, "sites": [["V", "1a", 0, 0, 0], ["Pd", "1c", 0.5, 0.5, 0], ["Pd", "1d", 0.5, 0.5, 0.5], ["Pd", "4i", 0, 0.5, 0.2373], ["Sn", "1b", 0, 0, 0.5]]}}, "values": {"formation_energy_eV_per_atom": -0.386, "energy_above_hull_meV_per_atom": 3, "cohesive_energy_eV_per_atom": 4.45, "band_gap_eV": 0.0, "states_at_fermi_level_per_eV_per_atom": 0.39, "unenhanced_sommerfeld_coefficient_mJ_per_K2_per_mol_of_atoms": 0.92, "density_g_per_cm3": 10.96, "volume_Å3_per_atom": 15.3, "magnetic_order": "antiferromagnetic", "kind_of_order_is_decided_in_this_method": true, "net_moment_μB_per_formula_unit": 0.0, "formation_energy_with_spin_orbit_eV_per_atom": -0.382, "band_gap_with_spin_orbit_eV": 0.0, "states_at_fermi_level_with_spin_orbit_per_eV_per_atom": 0.4, "dimensions_of_bonding": 3, "is_polar": false, "nearest_neighbours_Å": {"Pd–Pd": 2.73, "V–Pd": 2.73, "Pd–Sn": 2.79}, "neighbours": {"V": "12 Pd (8 at 2.73 and 4 at 2.79 Å) [cuboctahedron]", "Pd1": "8 Pd at 2.73 Å and 4 V at 2.79 Å [cuboctahedron]", "Pd2": "4 Sn at 2.79 Å and 8 Pd at 2.84 Å [cuboctahedron]", "Pd3": "2 V at 2.73 Å, 8 Pd (2 at 2.73, 4 at 2.79 and 2 at 2.84 Å) and 2 Sn at 2.84 Å [cuboctahedron]", "Sn": "12 Pd (4 at 2.79 and 8 at 2.84 Å) [cuboctahedron]"}, "shortest_distances_of_other_pairs_Å": {"V–Sn": 3.94, "V–V": 3.94, "Sn–Sn": 3.94}, "lowest_mixture_of_other_formulas": [{"formula": "Pd3Sn", "space_group": "Pm-3m", "share_of_atoms": 0.5, "formation_energy_eV_per_atom": -0.5, "structure_is_from": "the Materials Project"}, {"formula": "VPd3", "space_group": "I4/mmm", "share_of_atoms": 0.5, "formation_energy_eV_per_atom": -0.278, "structure_is_from": "the Materials Project"}], "energy_above_that_mixture_meV_per_atom": 3}, "run_times": {"relaxation_and_ground_state": ["The learned potential PET-OMat, first guess at the structure, which DFT may not use (8 atoms): 6 s on 4 vCPUs (Intel Xeon).", "r²SCAN single point, 10 runs: from 9 s (8 atoms, 64 k-points, spin-polarised) to 66 s (8 atoms, 810 k-points, spin-polarised) on 4 vCPUs (AMD EPYC), summing to 4.7 min.", "r²SCAN single point, 4 runs (16 atoms, spin-polarised): from 11 s (200 k-points, light settings) to 30 s (392 k-points) on 16 vCPUs (AMD EPYC), summing to 72 s.", "r²SCAN relaxation (8 atoms, 294 k-points, spin-polarised, 5 steps): 14 s on 16 vCPUs (AMD EPYC).", "r²SCAN single point with band energies (16 atoms, 392 k-points, bands at 100 k-points, spin-polarised): 42 s on 16 vCPUs (AMD EPYC).", "r²SCAN single point with density of states (16 atoms, 72 k-points, 576-point k-mesh for the density of states, spin-polarised): 15 s on 16 vCPUs (AMD EPYC).", "r²SCAN+SOC single point with density of states (16 atoms, 72 k-points, 576-point k-mesh for the density of states): 67 s on 16 vCPUs (AMD EPYC).", "Together these used 75 vCPU-minutes."]}}